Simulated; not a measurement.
{"formula": "K2AgVS4", "space_group": "Fddd", "property": "relaxed structure and ground state", "method": {"name": "PBE", "program": "dft", "in_general": "The crystal is relaxed with density functional theory in a plane-wave PAW code, using PBE, a GGA functional, with spin. DFT starts from a learned potential's guess (PET-MAD or PET-OMat) where that lies near the starting structure, and from the starting structure too where the guess goes far. A few collinear magnetic orders are tried wherever a moment survives, and the relaxation keeps the starting symmetry unless such an order lowers it. All this is at 0 K, for perfectly ordered crystals, without zero-point energy, spin–orbit coupling, a Hubbard U or long-range dispersion forces."}, "values": {"volume_Å3_per_atom": 27.38, "density_g_per_cm3": 2.77, "formation_energy_eV_per_atom": -0.969, "band_gap_eV": 1.31, "least_direct_gap_eV": 1.41, "magnetic_order": "none"}, "structure": {"origin_choice": 2, "cell": {"a": 5.815, "b": 13.25, "c": 22.741}, "sites": [["K", "16g", 0.125, 0.125, 0.4449], ["Ag", "8a", 0.125, 0.125, 0.125], ["V", "8b", 0.125, 0.125, 0.625], ["S", "32h", 0.0779, 0.2759, 0.9315]], "relaxed_in": "PBE", "starting_structure": "a measured one from the Crystallography Open Database", "before_relaxation": {"space_group": "Fddd", "origin_choice": 2, "cell": {"a": 5.807, "b": 12.939, "c": 22.296}, "sites": [["K", "16g", 0.125, 0.125, 0.4442], ["Ag", "8a", 0.125, 0.125, 0.125], ["V", "8b", 0.125, 0.125, 0.625], ["S", "32h", 0.0781, 0.2739, 0.9324]]}}, "measured": ["Measured at an unlisted temperature: a = 5.807 Å, b = 12.939 Å and c = 22.296 Å (Bensch and Dürichen, Chemische Berichte, 1996; COD 1509426). The relaxed volume is 4.6% larger. In the measured cell, the relaxed fractional coordinates put every atom within 0.04 Å of its measured place."], "notes_on_the_results": {"notes": ["Relaxed K₂AgVS₄: space group Fddd, 16 atoms in the primitive cell, 27.38 Å³ per atom, 2.77 g/cm³", "Neighbours: K has 8 S (4 at 3.32, 2 at 3.51 and 2 at 3.77 Å). Ag has 4 S at 2.52 Å and 2 V at 2.91 Å [AgS₄ tetrahedron, angles 94 to 119°]. V has 4 S at 2.18 Å and 2 Ag at 2.91 Å [VS₄ tetrahedron, angles 106 to 115°]. S has 1 V at 2.18 Å, 1 Ag at 2.52 Å (V–S–Ag 76°) and 4 K (2 at 3.32, 1 at 3.51 and 1 at 3.77 Å). The shortest K–Ag distance is 3.95 Å and K–V 3.95 Å.", "Formation energy: −0.969 eV per atom, from bcc K (space group Im-3m), fcc Ag (space group Fm-3m), bcc V (space group Im-3m) and orthorhombic S₈ (space group Fddd).", "Magnetism: no moments survive from a start with parallel spins.", "Band gap (PBE): 1.31 eV, indirect, from a point near k = (0.48, 0, 0) to Γ. The least direct gap is 1.41 eV, at a point near k = (0.48, 0, 0). Here k is in the reciprocal axes of the conventional cell."]}, "run_times": {"this_calculation": ["PBE single point, 2 runs (16 atoms): 11 s (20 k-points, spin-polarised) and 14 s (120 k-points) on 4 vCPUs (AMD EPYC).", "PBE relaxation (16 atoms, 20 k-points, 6 steps): 12 s on 4 vCPUs (AMD EPYC).", "PBE single point with band energies, 3 runs (16 atoms, 20 k-points): from 10 s (bands at 23 k-points) to 13 s (bands at 43 k-points) on 4 vCPUs (AMD EPYC), summing to 35 s.", "Together these used 4.8 vCPU-minutes."]}}